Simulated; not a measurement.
{"formula": "Sr2Mg12Sn7", "space_group": "P-3", "property": "phonon spectrum", "method": {"name": "harmonic phonons by finite displacements in r²SCAN", "program": "Our DFT code for the forces and phonopy 4.13 for the interpolation, with our own scripts for the force constants and sums", "known_error": "In our tests of r²SCAN, 11 of 136 crystals with a measured structure had an imaginary mode, and in 7 crystals whose lowest mode was at 20i to 73i cm⁻¹, VASP's lay within 9 cm⁻¹ of it."}, "notes": ["The force constants are from frozen waves at 4 distinct wavevectors, on a superlattice that is at least 9 Å across. The softest waves were calculated again with more k-points.", "The electrons are smeared by 0.15 eV, which weakens any anomaly that comes from the Fermi surface.", "The zone's boundary is listed only where a wave doubles the cell.", "In a metal an imaginary mode can depend on the functional: in our test on a compound without moments, one of about 70i cm⁻¹ in r²SCAN was a real 75 in PBEsol.", "The k-points can move a metal's low modes far: in our tests a denser mesh raised one by half in one metal, and made a large imaginary one real in another.", "The dispersion's lines are in the reciprocal axes of the conventional cell, and run from Γ up to the wave that doubles the primitive cell. A point with * is interpolated, which is least sure for the lowest branches, and can make a real mode imaginary. On a superlattice under 10 Å across, a low mode with * can be off by half or more, as one was in our test of HfVGe.", "A negative frequency is an imaginary one.", "The values leave out spin–orbit coupling."], "caution": "Some of these results are doubtful; see the notes after them.", "values": {"has_imaginary_modes": true, "most_imaginary_frequency_cm-1": -33, "most_imaginary_at": "Γ", "highest_frequency_cm-1": 269, "optical_frequencies_at_gamma_cm-1": [-33, 64, 64, 67, 67, 69, 70, 70, 71, 74, 74, 78, 84, 85, 85, 90, 97, 97, 101, 108, 108, 108, 117, 117, 132, 140, 140, 140, 140, 163, 182, 184, 184, 186, 187, 187, 192, 192, 198, 200, 200, 204, 208, 208, 209, 214, 215, 220, 220, 223, 232, 232, 234, 234, 244, 251, 251, 262, 262, 269], "frequencies_at_zone_boundary_cm-1": {"M": [-32, 36, 42, 43, 43, 55, 62, 63, 64, 67, 69, 73, 76, 78, 81, 85, 86, 89, 92, 93, 94, 100, 102, 106, 109, 114, 122, 135, 135, 137, 143, 147, 153, 181, 182, 185, 186, 188, 190, 194, 194, 196, 199, 202, 208, 209, 209, 214, 215, 219, 220, 222, 222, 227, 232, 233, 235, 243, 253, 256, 257, 266, 267], "A": [32, 56, 56, 69, 69, 69, 69, 79, 79, 79, 80, 82, 82, 86, 86, 87, 87, 88, 88, 98, 98, 102, 106, 114, 114, 114, 114, 126, 138, 138, 142, 142, 150, 175, 175, 176, 176, 180, 183, 190, 193, 193, 201, 201, 202, 208, 211, 211, 220, 220, 220, 223, 227, 227, 236, 238, 238, 246, 249, 249, 252, 256, 256], "L": [32, 56, 58, 68, 69, 70, 72, 73, 75, 79, 80, 81, 81, 82, 84, 88, 89, 90, 92, 97, 97, 102, 111, 112, 114, 116, 116, 130, 134, 136, 142, 143, 148, 174, 176, 176, 176, 180, 184, 185, 192, 192, 200, 204, 206, 209, 210, 214, 216, 220, 224, 227, 228, 230, 230, 236, 236, 245, 250, 252, 253, 255, 256]}, "dispersion_cm-1": {"(ζ, 0, 0)": {"ζ = 0": [-33, 0, 0, 0, 64, 64, 67, 67, 69, 70, 70, 71, 74, 74, 78, 84, 85, 85, 90, 97, 97, 101, 108, 108, 108, 117, 117, 132, 140, 140, 140, 140, 163, 182, 184, 184, 186, 187, 187, 192, 192, 198, 200, 200, 204, 208, 208, 209, 214, 215, 220, 220, 223, 232, 232, 234, 234, 244, 251, 251, 262, 262, 269], "ζ = 1/4*": [-33, 20, 24, 38, 55, 57, 62, 62, 66, 69, 70, 73, 76, 79, 82, 85, 85, 89, 90, 95, 95, 101, 104, 107, 108, 116, 120, 133, 138, 138, 142, 144, 159, 182, 183, 184, 186, 188, 189, 192, 194, 197, 199, 201, 206, 207, 208, 213, 214, 216, 219, 220, 224, 230, 231, 234, 235, 244, 252, 252, 261, 264, 268], "ζ = 1/2": [-32, 36, 42, 43, 43, 55, 62, 63, 64, 67, 69, 73, 76, 78, 81, 85, 86, 89, 92, 93, 94, 100, 102, 106, 109, 114, 122, 135, 135, 137, 143, 147, 153, 181, 182, 185, 186, 188, 190, 194, 194, 196, 199, 202, 208, 209, 209, 214, 215, 219, 220, 222, 222, 227, 232, 233, 235, 243, 253, 256, 257, 266, 267]}, "(ζ, ζ, 0)": {"ζ = 0": [-33, 0, 0, 0, 64, 64, 67, 67, 69, 70, 70, 71, 74, 74, 78, 84, 85, 85, 90, 97, 97, 101, 108, 108, 108, 117, 117, 132, 140, 140, 140, 140, 163, 182, 184, 184, 186, 187, 187, 192, 192, 198, 200, 200, 204, 208, 208, 209, 214, 215, 220, 220, 223, 232, 232, 234, 234, 244, 251, 251, 262, 262, 269], "ζ = 1/3*": [-32, 42, 42, 47, 49, 49, 49, 69, 69, 69, 74, 74, 74, 79, 80, 80, 88, 88, 91, 91, 92, 100, 105, 105, 112, 112, 122, 135, 135, 136, 146, 146, 152, 182, 183, 183, 188, 188, 188, 193, 196, 196, 202, 203, 203, 211, 211, 211, 217, 217, 221, 223, 224, 224, 232, 232, 236, 245, 254, 254, 259, 266, 266], "ζ = 1/2": [-32, 36, 42, 43, 43, 55, 62, 63, 64, 67, 69, 73, 76, 78, 81, 85, 86, 89, 92, 93, 94, 100, 102, 106, 109, 114, 122, 135, 135, 137, 143, 147, 153, 181, 182, 185, 186, 188, 190, 194, 194, 196, 199, 202, 208, 209, 209, 214, 215, 219, 220, 222, 222, 227, 232, 233, 235, 243, 253, 256, 257, 266, 267]}, "(0, 0, ζ)": {"ζ = 0": [-33, 0, 0, 0, 64, 64, 67, 67, 69, 70, 70, 71, 74, 74, 78, 84, 85, 85, 90, 97, 97, 101, 108, 108, 108, 117, 117, 132, 140, 140, 140, 140, 163, 182, 184, 184, 186, 187, 187, 192, 192, 198, 200, 200, 204, 208, 208, 209, 214, 215, 220, 220, 223, 232, 232, 234, 234, 244, 251, 251, 262, 262, 269], "ζ = 1/4*": [-9, 41, 41, 66, 66, 66, 68, 68, 73, 75, 75, 79, 79, 80, 81, 88, 88, 88, 96, 96, 98, 100, 105, 108, 108, 113, 113, 130, 135, 135, 148, 148, 153, 174, 174, 175, 180, 180, 188, 188, 191, 195, 200, 206, 206, 207, 216, 216, 221, 221, 221, 225, 229, 230, 230, 236, 236, 241, 249, 249, 256, 256, 261], "ζ = 1/2": [32, 56, 56, 69, 69, 69, 69, 79, 79, 79, 80, 82, 82, 86, 86, 87, 87, 88, 88, 98, 98, 102, 106, 114, 114, 114, 114, 126, 138, 138, 142, 142, 150, 175, 175, 176, 176, 180, 183, 190, 193, 193, 201, 201, 202, 208, 211, 211, 220, 220, 220, 223, 227, 227, 236, 238, 238, 246, 249, 249, 252, 256, 256]}}, "density_of_states": {"bin_width_cm-1": 20, "percent_of_modes": [0, 2, 5, 12, 15, 9, 5, 5, 5, 11, 11, 12, 8, 2], "percent_imaginary": 0.8}, "mean_frequency_cm-1": null, "zero_point_energy_meV_per_atom": null, "vibrational_entropy_J_per_K_mol_atoms": null, "isochoric_heat_capacity_J_per_K_mol_atoms": null}, "structure": {"cell": {"a": 11.663, "c": 4.597}, "sites": [["Sr", "2d", "1/3", "2/3", 0.2439], ["Mg", "6g", 0.0482, 0.4285, 0.7502], ["Mg", "6g", 0.1111, 0.2593, 0.2424], ["Sn", "1a", 0, 0, 0], ["Sn", "6g", 0.1227, 0.7061, 0.7434]], "relaxed_in": "r²SCAN", "starting_structure": "a calculated one from the Alexandria database"}, "ground_state": {"method": "r²SCAN", "program": "our DFT code", "energy_above_hull_meV_per_atom": 15, "magnetic_order": "none"}, "notes_on_the_results": {"notes": ["There are imaginary modes at 2 of the 4 wavevectors that were calculated. The lowest calculated mode is 33i cm⁻¹ at Γ. It has 83% of its kinetic energy on Sn and 16% on Mg, and moves the atoms mostly along c. Sn moves furthest. So the crystal, as calculated, would distort at 0 K, unless zero-point motion prevents it. Heat can make such a structure stable, which harmonic phonons can't show.", "The sums over the modes don't count as values, since they need every mode to be real. With every imaginary mode, which is 0.8% of all, taken as a real one of the same size, the sums over the zone give a mean frequency of 151 cm⁻¹, a zero-point energy of 28.0 meV per atom, and at 298 K an entropy of 36.8 and a heat capacity of 23.7 J/(K·mol of atoms). The lowest gap in the spectrum runs from 163 to 172 cm⁻¹.", "It's calculated as a metal, without LO–TO splitting, so if the real crystal has a gap, the top of each band of modes may be too low.", "The remaining notes are on the crystal's structure and ground state.", "Another structure of this formula, one built by analogy with a form of Sr₂Mg₁₂Pt₇, in space group P-6, lies 11 meV per atom below the crystal.", "The ground state's bands, in r²SCAN, touch or overlap only slightly, and that functional can close a real gap."]}, "run_times": {"this_property": ["Our DFT code, r²SCAN single point, 157 runs: from 14 s (21 atoms, 72 k-points) to 5.9 min (42 atoms, 96 k-points) on 16 vCPUs, summing to 4.0 h.", "phonopy, phonon spectrum and thermal properties from given force constants (21 atoms): 2 s on 4 vCPUs (AMD EPYC).", "phonopy, phonon density of states from given force constants (21 atoms): 2 s on 4 vCPUs (AMD EPYC).", "phonopy, phonon dispersion from given force constants (21 atoms): 2 s on 4 vCPUs (AMD EPYC).", "Together these used 63 vCPU-hours."]}}